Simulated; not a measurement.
{"formula": "NiWO4", "space_group": "P2/c", "property": "the electronic and static permittivities, Born charges and optical vibrations at Γ", "method": {"name": "the dielectric response, starting from the crystal as relaxed in r²SCAN+D3", "program": "our DFT code", "run_in": "r²SCAN+D3, with HSE06's ε∞", "as_run": ["Our DFT code calculated the vibrations at Γ and the Born charges in r²SCAN+D3, from the forces and the Berry phases with atoms moved, for the relaxed crystal, in its magnetic order. Perturbation theory here doesn't take that functional with spin, so the electronic permittivity is HSE06's, on the same structure. In our tests HSE06's electronic permittivity was 5% below the measured one in MnO, and 7 to 25% below PBEsol+U's in four oxides."], "by_quantity": ["birefringence: HSE06, on the structure from r²SCAN+D3, of the electrons alone, at long wavelengths; in size", "electronic permittivity: HSE06, on the structure from r²SCAN+D3", "refractive index: HSE06, on the structure from r²SCAN+D3, of the electrons alone, at long wavelengths"], "in_general": "Perturbation theory gives the electronic permittivity and, except in most magnets, the Born charges. Where it can't take the ground state's functional, another stands in. Harmonic vibrations give the ions' part. Against measurements, r²SCAN's electronic permittivity was typically 5% off (HSE06's 2%), at worst 31% high or 66% low, and the top frequency 3%. Across 120 crystals, r²SCAN's static permittivity was typically 4% off below 20, and 21% above. Our DFT code gives the electrons' response and force constants. A repeat uses VASP. Our own scripts take slopes where runs give only forces or Berry phases, impose symmetry and sum rules, find the modes, and apply Gonze and Lee's formulas."}, "notes": ["Our DFT code calculated the vibrations at Γ and the Born charges in r²SCAN+D3, from the forces and the Berry phases with atoms moved, for the relaxed crystal, in its magnetic order. Perturbation theory here doesn't take that functional with spin, so the electronic permittivity is HSE06's, on the same structure. In our tests HSE06's electronic permittivity was 5% below the measured one in MnO, and 7 to 25% below PBEsol+U's in four oxides."], "values": {"electronic_permittivity": "5.0 (in HSE06, on the structure from r²SCAN+D3)", "static_permittivity": 14.8, "refractive_index": "2.237 (in HSE06, on the structure from r²SCAN+D3)", "birefringence": "0.125 (in HSE06, on the structure from r²SCAN+D3)", "lowest_optical_vibration_at_Γ_in_cm⁻¹": "99 (in r²SCAN+D3)", "highest_vibration_at_Γ_without_the_longitudinal_shift_in_cm⁻¹": "878 (in r²SCAN+D3)", "highest_vibration_at_Γ_with_the_longitudinal_shift_in_cm⁻¹": 901}, "structure": {"cell": {"a": 4.568, "b": 5.645, "c": 4.891, "beta": 89.77}, "sites": [["Ni", "2e", 0, 0.1566, 0.25], ["W", "2f", 0.5, 0.6803, 0.25], ["O", "4g", 0.241, 0.1212, 0.5947], ["O", "4g", 0.2783, 0.3915, 0.0695]], "relaxed_in": "r²SCAN+D3", "starting_structure": "a measured one from the Crystallography Open Database"}, "notes_on_the_results": {"notes": ["Electronic permittivity ε∞, with the ions held: 4.80 along b, and from 4.85 to 5.36 in the plane of a and c, with a mean of 5.00. Well below the gap and above the vibrations, the mean gives a refractive index of 2.237, and the birefringence is 0.125.", "Born charges in e, as means over directions: Ni +2.47 (principal values +2.18, +2.33 and +2.89), W +6.73 (principal values +5.71, +6.43 and +8.04), O1 −2.17 (principal values −4.22, −1.40 and −0.90), O2 −2.43 (principal values −3.90, −2.40 and −0.98).", "Static permittivity, with the ions free and the cell held: 12.1 along b, and from 11.7 to 20.5 in the plane of a and c, with a mean of 14.8. Of the 9.75 that the ions add to the mean, 2.07 comes from the vibration at 263 cm⁻¹ (kinetic energy 63% O, 20% Ni and 17% W), 1.25 from that at 318 cm⁻¹ (67% O and 31% Ni) and 1.21 from that at 554 cm⁻¹ (89% O and 11% W). The lowest vibration that adds 0.1 or more is at 186 cm⁻¹ (48% Ni, 27% O and 24% W), and adds 0.45. The polar vibrations' mean frequency, weighted by what each adds and taken over inverse squares, is 307 cm⁻¹.", "Optical vibrations at Γ, without the longitudinal shift, run from 99 to 878 cm⁻¹, and number 33. The lowest one's kinetic energy is 88% W, and the highest one's 97% O. With the field that a long polar wave brings, the highest frequency in any direction is 901 cm⁻¹, and that vibration's kinetic energy is 89% O and 10% W.", "For comparison, the crystal was relaxed again and calculated wholly in PBEsol, with a U of 6.2 eV on Ni and 6.2 eV on W, without dispersion forces. Its volume there is 2.0% larger. That gives a mean electronic permittivity of 5.44 and a static one of 15.3, with the lowest vibration at 101 cm⁻¹."]}, "run_times": {"this_calculation": ["Our DFT code, r²SCAN+D3 finite-difference Γ-point phonons with their ground state (24 atoms, 75 k-points, spin-polarised): 24 min on 16 vCPUs (Intel Xeon).", "Our DFT code, r²SCAN+D3 single point with Berry-phase polarisation, 19 runs (24 atoms, 120 k-points, spin-polarised): 69 s to 5.1 min each on 16 vCPUs, summing to 54 min.", "Our DFT code, HSE06 single point (24 atoms, 18 k-points, spin-polarised): 2.4 min on 16 vCPUs (AMD EPYC).", "Our DFT code, HSE06 DFPT permittivity and Born charges with their ground state (24 atoms, 18 k-points, spin-polarised): 37 min on 32 vCPUs (Intel Xeon).", "Our DFT code, PBEsol+U single point (24 atoms, 36 k-points, spin-polarised): 16 s on 4 vCPUs (Intel Xeon).", "Our DFT code, PBEsol+U single point (24 atoms, 150 k-points, spin-polarised): 44 s on 16 vCPUs (Intel Xeon).", "Our DFT code, PBEsol+U relaxation (24 atoms, 36 k-points, spin-polarised, 6 steps): 61 s on 16 vCPUs (Intel Xeon).", "Our DFT code, PBEsol+U single point with band energies, 3 runs (24 atoms, 150 k-points, spin-polarised): from 36 s (bands at 10 k-points) to 93 s (bands at 93 k-points) on 16 vCPUs, summing to 3.0 min.", "Our DFT code, PBEsol+U DFPT Γ-point phonons, permittivity and Born charges with their ground state (24 atoms, 36 k-points, 144-point k-mesh for the field's response in a reduced basis, spin-polarised): 17 min on 16 vCPUs (AMD EPYC).", "Together these used 47 vCPU-hours."]}}